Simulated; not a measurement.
{"formula": "NaIr(SO4)2", "space_group": "C2/m", "property": "spin–orbit splittings at the band edges", "method": {"name": "r²SCAN with spin–orbit coupling", "program": "dft", "known_error": "In our tests on 11 semiconductors with no atom heavier than tellurium, r²SCAN's split-off energies were typically 5% under the measured ones (in Carrier and Wei, arXiv:cond-mat/0403409), while its gaps are usually too narrow, and its spin splittings have had only one test against measurement (Sakano et al., arXiv:1205.3005)."}, "notes": ["The bands, and so the gap, were made self-consistent with spin–orbit coupling, with no atom moved.", "The crystal has an inversion, which with time reversal keeps every level twofold, so no band's spins are split.", "Coordinates of k are in the reciprocal axes of the conventional cell.", "The remaining notes are on the crystal's structure and ground state.", "In our tests on compounds of Rh, Ir, Pd, Pt or Au with oxygen or a halogen, the gap in r²SCAN was typically 30 to 50% narrower than HSE06's, which may itself be too wide."], "values": {"r²SCAN_gap_without_the_coupling_eV": 2.26, "r²SCAN_gap_with_the_coupling_eV": 2.22, "valence_top_at": "near k = (0, 0.5, 0.5)", "conduction_bottom_at": "zone-boundary point k = (0.5, 0.5, −0.5)", "valence_spin_splitting_meV": 0, "valence_spin_splitting_coefficient_α_eV_Å": 0, "conduction_spin_splitting_meV": 0, "conduction_spin_splitting_coefficient_α_eV_Å": 0}, "structure": {"cell": {"a": 7.971, "b": 5.18, "c": 7.118, "beta": 91.95}, "sites": [["Na", "2a", 0, 0, 0], ["Ir", "2c", 0, 0, 0.5], ["S", "4i", 0.3615, 0, 0.7176], ["O", "4i", 0.2541, 0, 0.5435], ["O", "4i", 0.2769, 0, 0.8925], ["O", "8j", 0.0263, 0.2652, 0.2878]], "relaxed_in": "r²SCAN", "starting_structure": "a calculated one, made by putting other elements into a structure from the Materials Project or the Crystallography Open Database and relaxing it with the learned potential PET-OMat"}, "ground_state": {"method": "r²SCAN", "program": "dft", "energy_above_hull_meV_per_atom": 0, "magnetic_order": "none"}, "notes_on_the_results": {"notes": ["Without the coupling, neither edge is a threefold level that lies clear of the other bands, so no split-off energy is given."]}, "run_times": {"this_property": ["r²SCAN+SOC single point with band energies (12 atoms, 60 k-points, with a search for the band edges over many further k-points): 3.3 min on 16 vCPUs (Intel Xeon)."]}}